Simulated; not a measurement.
{"formula": "SnS", "space_group": "Pnma", "property": "the electronic and static permittivities, Born charges and optical vibrations at Γ", "method": {"name": "the dielectric response, starting from the crystal as relaxed in LDA", "program": "our DFT code", "run_in": "LDA", "as_run": ["Our DFT code calculated the response to a field and the vibrations at Γ by perturbation theory in LDA, for the relaxed crystal. The k-mesh may be coarse for the vibrations. It wasn't refined further, since a small error in their forces would change the static permittivity by under 4%."], "by_quantity": ["birefringence: LDA, of the electrons alone, at long wavelengths; in size", "refractive index: LDA, of the electrons alone, at long wavelengths"], "in_general": "Perturbation theory gives the electronic permittivity and, except in most magnets, the Born charges. Where it can't take the ground state's functional, another stands in. Harmonic vibrations give the ions' part. Against measurements, r²SCAN's electronic permittivity was typically 5% off (HSE06's 2%), at worst 31% high or 66% low, and the top frequency 3%. Across 120 crystals, r²SCAN's static permittivity was typically 4% off below 20, and 21% above. Our DFT code gives the electrons' response and force constants. A repeat uses VASP. Our own scripts take slopes where runs give only forces or Berry phases, impose symmetry and sum rules, find the modes, and apply Gonze and Lee's formulas.", "caveats": ["In our tests r²SCAN's ε∞ was 7% above measurement in GaAs, but 29% in Cu₂O, whose band edge has d states."]}, "notes": ["Our DFT code calculated the response to a field and the vibrations at Γ by perturbation theory in LDA, for the relaxed crystal. The k-mesh may be coarse for the vibrations. It wasn't refined further, since a small error in their forces would change the static permittivity by under 4%."], "caution": "Some of these results are doubtful; see the notes after them.", "structure": {"cell": {"a": 10.973, "b": 3.952, "c": 4.188}, "sites": [["Sn", "4c", 0.1177, 0.25, 0.1102], ["S", "4c", 0.354, 0.25, 0.0266]], "relaxed_in": "LDA", "starting_structure": "a measured one from the Crystallography Open Database"}, "values": {"electronic_permittivity": 19.67, "static_permittivity": 47.5, "refractive_index": 4.435, "birefringence": 0.45, "lowest_optical_vibration_at_Γ_in_cm⁻¹": 40, "highest_vibration_at_Γ_without_the_longitudinal_shift_in_cm⁻¹": 277, "highest_vibration_at_Γ_with_the_longitudinal_shift_in_cm⁻¹": 277}, "notes_on_the_results": {"notes": ["Electronic permittivity ε∞, with the ions held: 18.26 along a, 22.31 along b and 18.45 along c, with a mean of 19.67. Well below the gap and above the vibrations, the mean gives a refractive index of 4.435, and the birefringence is 0.450. Light that passes straight through the layers has indices of 4.296 and 4.723, which differ by 0.427. In LDA, whose gaps are usually too narrow, the least direct gap is only 0.60 eV, so the index and the figures that follow from it may be too large. In our tests r²SCAN's ε∞ was 7% above measurement in GaAs, but 29% in Cu₂O, whose band edge has d states.", "Born charges in e, as means over directions: Sn +3.99 (principal values +3.54, +4.05 and +4.38), S −3.99 (principal values −4.38, −4.38 and −3.21).", "Static permittivity, with the ions free and the cell held: 39.2 along a, 63.5 along b and 39.7 along c, with a mean of 47.5. For a field straight across the layers it is 39.2. Of the 27.8 that the ions add to the mean, 13.7 comes from the vibration at 141 cm⁻¹ (kinetic energy 79% S and 21% Sn), 6.65 from that at 181 cm⁻¹ (79% S and 21% Sn) and 5.41 from that at 175 cm⁻¹ (73% S and 27% Sn). The lowest vibration that adds 0.1 or more is at 65 cm⁻¹ (91% Sn), and adds 0.14. The polar vibrations' mean frequency, weighted by what each adds and taken over inverse squares, is 149 cm⁻¹.", "Optical vibrations at Γ, without the longitudinal shift, run from 40 to 277 cm⁻¹, and number 21. The lowest one's kinetic energy is 89% Sn and 11% S, and the highest one's 82% S and 18% Sn. With the field that a long polar wave brings, the polar vibrations reach 266 cm⁻¹ at most, so the highest frequency is still the 277 of one that isn't polar."], "on_the_method": {"caveats": ["In LDA, whose gaps are usually too narrow, the least direct gap is only 0.60 eV, so the index and the figures that follow from it may be too large."]}}, "run_times": {"this_calculation": ["Our DFT code, LDA DFPT Γ-point phonons, permittivity and Born charges with their ground state (8 atoms, 200 k-points, 5,184-point k-mesh for the field's response in a reduced basis): 13 min on 16 vCPUs (AMD EPYC)."]}}